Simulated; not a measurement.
{"formula": "CsBi4Te6", "space_group": "C2/m", "property": "relaxed structure and ground state", "method": {"name": "r²SCAN", "program": "VASP 6.6.1", "in_general": "The crystal is relaxed with density functional theory in VASP, a plane-wave PAW code, using r²SCAN, a meta-GGA functional, with spin. DFT starts from a learned potential's guess (PET-MAD or PET-OMat) where that lies near the starting structure, and from the starting structure too where the guess goes far. A few collinear magnetic orders are tried wherever a moment survives, and the relaxation keeps the starting symmetry unless such an order lowers it. All this is at 0 K, for perfectly ordered crystals, without zero-point energy, spin–orbit coupling, a Hubbard U or long-range dispersion forces. VASP gives the energies, forces and stresses, and our own optimiser moves the atoms and the cell, with the stress corrected for the finite cutoff.", "caveats": ["Spin–orbit coupling, which is left out, may narrow or close this gap. In our tests on 266 insulators with bismuth, pooled over methods from PBE and r²SCAN to hybrids and G₀W₀, it took 0.45 eV off the gap in the median, and up to 1.7."]}, "structure": {"cell": {"a": 52.593, "b": 4.432, "c": 14.715, "beta": 100.77}, "sites": [["Cs", "4i", 0.055, 0, 0.0149], ["Cs", "4i", 0.3127, 0, 0.9846], ["Bi", "4i", 0.0151, 0, 0.2971], ["Bi", "4i", 0.0408, 0, 0.6405], ["Bi", "4i", 0.1363, 0, 0.2557], ["Bi", "4i", 0.1638, 0, 0.5923], ["Bi", "4i", 0.2649, 0, 0.2441], ["Bi", "4i", 0.2869, 0, 0.5875], ["Bi", "4i", 0.3849, 0, 0.2209], ["Bi", "4i", 0.4099, 0, 0.5559], ["Te", "4i", 0.082, 0, 0.2947], ["Te", "4i", 0.1064, 0, 0.603], ["Te", "4i", 0.1241, 0, 0.9185], ["Te", "4i", 0.2037, 0, 0.2624], ["Te", "4i", 0.2252, 0, 0.5755], ["Te", "4i", 0.2395, 0, 0.8947], ["Te", "4i", 0.3242, 0, 0.2602], ["Te", "4i", 0.3452, 0, 0.5693], ["Te", "4i", 0.3765, 0, 0.8819], ["Te", "4i", 0.4416, 0, 0.2184], ["Te", "4i", 0.4655, 0, 0.5308], ["Te", "4i", 0.4917, 0, 0.8454]], "relaxed_in": "r²SCAN", "starting_structure": "a measured one from the Crystallography Open Database", "before_relaxation": {"space_group": "C2/m", "cell": {"a": 51.68, "b": 4.385, "c": 14.458, "beta": 101.48}, "sites": [["Cs", "4i", 0.0544, 0, 0.0091], ["Cs", "4i", 0.313, 0, 0.984], ["Bi", "4i", 0.015, 0, 0.2875], ["Bi", "4i", 0.0395, 0, 0.636], ["Bi", "4i", 0.1362, 0, 0.2502], ["Bi", "4i", 0.1627, 0, 0.5917], ["Bi", "4i", 0.2647, 0, 0.2411], ["Bi", "4i", 0.2876, 0, 0.5888], ["Bi", "4i", 0.3856, 0, 0.2222], ["Bi", "4i", 0.4115, 0, 0.5632], ["Te", "4i", 0.0799, 0, 0.2845], ["Te", "4i", 0.1043, 0, 0.6001], ["Te", "4i", 0.1235, 0, 0.921], ["Te", "4i", 0.202, 0, 0.2563], ["Te", "4i", 0.2249, 0, 0.5766], ["Te", "4i", 0.2396, 0, 0.9015], ["Te", "4i", 0.3245, 0, 0.2572], ["Te", "4i", 0.3467, 0, 0.5726], ["Te", "4i", 0.3772, 0, 0.891], ["Te", "4i", 0.4426, 0, 0.2194], ["Te", "4i", 0.4678, 0, 0.5388], ["Te", "4i", 0.4924, 0, 0.8594]]}}, "values": {"volume_Å3_per_atom": 38.29, "density_g_per_cm3": 6.84, "formation_energy_eV_per_atom": -0.438, "cohesive_energy_eV_per_atom": 2.56, "band_gap_eV": 0.6, "least_direct_gap_eV": 0.61, "magnetic_order": "none"}, "measured": ["Measured at an unlisted temperature: a = 51.680 Å, b = 4.385 Å, c = 14.458 Å and β = 101.48° (Lin et al., Dalton Transactions, 2016; COD 7039715). The relaxed volume is 4.9% larger. In the measured cell, the relaxed fractional coordinates put every atom within 0.20 Å of its measured place."], "notes_on_the_results": {"notes": ["Relaxed CsBi₄Te₆: space group C2/m, 44 atoms in the primitive cell, 38.29 Å³ per atom, 6.84 g/cm³", "Neighbours: Cs1 has 10 Te at 4.10 to 4.37 Å. Cs2 has 9 Te at 3.83 to 4.21 Å. Bi1 and Bi2 have 5 Te at 3.03 to 3.59 Å and 1 Bi at 3.24 Å. Bi3 has 6 Te (3 at 2.99 to 3.02 and 3 at 3.40 to 3.53 Å). Bi4, Bi6, Bi7 and Bi8 have 6 Te at 2.99 to 3.44 Å. Bi5 has 6 Te at 2.99 to 3.42 Å [BiTe₆ octahedron, uneven bonds, angles 81 to 96°]. Te1 has 4 Bi (1 at 3.02, 2 at 3.09 and 1 at 3.53 Å) and 1 Cs at 4.10 Å. Te2, Te5 and Te8 have 6 Bi at 3.05 to 3.59 Å. Te3, Te6 and Te9 have 2 Bi at 2.99 to 3.00 Å (95 to 96° apart) and 3 Cs at 3.83 to 4.26 Å. Te4 has 4 Bi (2 at 3.10, 1 at 3.28 and 1 at 3.53 Å) and 2 Cs at 4.21 Å. Te7 has 4 Bi (3 at 3.08 and 1 at 3.35 Å) and 1 Cs at 3.99 Å. Te10 has 3 Bi (1 at 2.99 and 2 at 3.06 Å) and 2 Cs at 4.12 Å. Te11 has 5 Bi (1 at 3.01, 2 at 3.33 and 2 at 3.38 Å). Te12 has 2 Bi at 3.03 Å (94° apart) and 4 Cs (2 at 4.13 and 2 at 4.37 Å).", "DFT ends in this structure both from the starting structure and from a learned potential's guess.", "Formation energy: −0.438 eV per atom, from bcc Cs (space group Im-3m), rhombohedral Bi (space group R-3m) and trigonal Te (space group P3_121).", "Magnetism: no moments survive from a start with parallel spins.", "Band gap (r²SCAN): 0.60 eV, indirect, from Γ to a point near k = (0.39, 0, −0.16). At their nearest, the two edges' k-points lie 0.07 Å⁻¹ apart. The least direct gap is 0.61 eV, at Γ. Spin–orbit coupling, which is left out, may narrow or close this gap. In our tests on 266 insulators with bismuth, pooled over methods from PBE and r²SCAN to hybrids and G₀W₀, it took 0.45 eV off the gap in the median, and up to 1.7. Here k is in the reciprocal axes of the conventional cell."]}, "run_times": {"this_calculation": ["The learned potential PET-MAD, first guess at the structure, which DFT may not use (44 atoms): 12 s on 4 vCPUs (AMD EPYC).", "VASP, r²SCAN single point, 2 runs (44 atoms, 10 k-points, spin-polarised, light settings): 32 to 37 min each on 16 vCPUs.", "The learned potential PET-OMat, finite-difference Hessian to precondition DFT's relaxation, 3 runs (44 atoms): 13 to 16 s each on 4 vCPUs, summing to 44 s.", "VASP, r²SCAN relaxation, 3 runs (44 atoms): from 58 min (10 k-points, 5 steps) to 6.2 h (40 k-points, 11 steps) on 32 vCPUs (Intel Xeon), summing to 9.5 h.", "VASP, r²SCAN single point with band energies (44 atoms, 40 k-points, bands at 97 k-points): 2.5 h on 32 vCPUs (AMD EPYC).", "Together these used 401 vCPU-hours."]}}